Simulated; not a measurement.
{"formula": "Co6NiRh", "space_group": "Amm2", "property": "magnetocrystalline anisotropy and orbital moments", "method": {"name": "r²SCAN with spin–orbit coupling, in the projected form, by second variation, summed by tetrahedra, without the spins' canting", "program": "dft", "known_error": "On 20 ferromagnetic metals in our tests, given their measured structures and orders, it had the measured easy direction for 16 and the anisotropy constant within a factor of two for 10, but another order can reverse its sign. r²SCAN has no unique form for spins that can tilt. On 60 random magnets with small cells, in the DFT code but with smearing, older PAW data and coarser k-meshes, the spin–orbit part in its multicollinear form, which we trust less, differed from the projected form's by a median of 21%, and had the other sign for 6."}, "notes": ["The anisotropy is for 0 K, and includes the dipolar energy. We haven't tested the orbital moments against measurements.", "An element's sites are numbered as they come in the structure.", "The remaining notes are on the crystal's structure and ground state.", "r²SCAN puts the magnetic metals Cr, Fe and Co too low in energy beside many of their compounds, so one that has been made can seem unstable, most of all where that element is among its competing phases.", "r²SCAN can give a metal moments that are too large, or that the real one lacks, and can choose the wrong order."], "caution": "Some of these results are doubtful; see the notes after them.", "structure": {"cell": {"a": 3.524, "b": 7.153, "c": 7.168}, "sites": [["Co", "2a", 0, 0, 0], ["Co", "2b", 0.5, 0, 0.2441], ["Co", "4d", 0, 0.2426, 0.2426], ["Co", "4e", 0.5, 0.2497, 0.994], ["Ni", "2a", 0, 0, 0.4859], ["Rh", "2b", 0.5, 0, 0.7428]], "relaxed_in": "r²SCAN", "starting_structure": "a calculated one from the Alexandria database"}, "values": {"anisotropy_constant_MJ_per_m3": 0.091, "anisotropy_energy_meV_per_magnetic_atom": 0.0073, "easy_axis": "a", "hard_axis": "b", "direction_is_clear_of_the_k_point_error": false, "spin_magnetisation_T": 1.7, "orbital_moments_μB": {"spins along a": {"Co1": 0.076, "Co2": 0.08, "Co3": 0.081, "Co4": 0.082, "Ni": 0.044, "Rh": 0.065}, "spins along c": {"Co1": 0.079, "Co2": 0.08, "Co3": 0.08, "Co4": 0.083, "Ni": 0.05, "Rh": 0.064}}}, "ground_state": {"method": "r²SCAN", "program": "dft", "energy_above_hull_meV_per_atom": 32, "magnetic_order": "ferromagnetic"}, "notes_on_the_results": {"notes": ["Spin–orbit coupling is added to the collinear state by second variation. In r²SCAN the spin moments within atomic spheres are Co1 2.00, Co2 1.98, Co3 2.07, Co4 2.07, Ni 0.83, Rh 0.88 μB. The magnetic atoms are taken to be those of Co1, Co2, Co3, Co4 and Ni.", "The easiest direction comes out as a. Spins along c cost 0.0073 meV per magnetic atom more, and along b, the hardest, 0.0276. The barrier between the first two is K = 0.091 MJ/m³, to within about 0.066 from the k-points and how they are summed. K is too near its error, so which direction is easier isn't settled.", "In meV per magnetic atom, the energy along c less that along a is made of +0.0043 from spin–orbit coupling in second variation with smearing, +0.0015 from removing the smearing and +0.0015 from the dipolar fields between the atoms (without a sample's shape). Half the change in each element's spin–orbit energy is Co −0.0260, Ni −0.0074, Rh +0.0374. That splits what two elements cause together equally between them, and would add up to the first part if second order were exact.", "Orbital moments are means over a site's atoms, projected on orthogonalised (Löwdin) atomic orbitals, in second variation, and positive where parallel to the atom's spin.", "The anisotropy field 2|K|/M would be 0.134 T and the hardness 0.20, but no field, magnetic hardness or energy product is given as a value, since K's sign isn't settled.", "The elements' parts nearly cancel, so second variation may be far off a self-consistent result.", "The dipolar part is summed over the spin density of the run without spin–orbit coupling. It leaves out each atom's field on itself, taking an atom to be all the points that lie nearest to it. With touching spheres as the atoms, it would be +0.0016 meV per magnetic atom, in place of +0.0015.", "In its projected form, r²SCAN sees the spin density only along the direction that is being tested, so a tilt of the spins away from that direction has no exchange field. Symmetry lets the spins cant when they lie along some of these directions. The projected form leaves out the energy of that canting, which can exceed the whole anisotropy, and reverse its sign.", "The finest k-mesh has 3,456 points. The directions' energies are summed on it by tetrahedra, which have no smearing but converge more slowly with the k-mesh. The density, the spin and orbital moments and the elements' shares have a Gaussian smearing of 0.1 eV. The PAW data and the cutoff, of 561 eV, are the defaults of the DFT code.", "The remaining notes are on the crystal's structure and ground state.", "The ground state leaves out spin–orbit coupling, which is strong on Rh, and can change or remove the moments, and with them the order and any gap."]}, "run_times": {"this_property": ["r²SCAN single point (8 atoms, 432 k-points, spin-polarised): 60 s on 4 vCPUs (Intel Xeon).", "NumPy and SciPy, dipolar sum over the spin density: 5 s on 4 vCPUs (Intel Xeon).", "r²SCAN single point with force-theorem magnetic anisotropy, continued from the converged state (8 atoms, 432 k-points, 3,456-point k-mesh for the non-self-consistent bands, spin-polarised): 7.3 min on 4 vCPUs (Intel Xeon).", "Together these used 34 vCPU-minutes."]}}